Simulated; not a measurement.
{"material": "amorphous SiO₂/largely crystalline HfO₂ with an oxide layer of 75% Pm and 25% Eu", "family": "dipole layers between amorphous silica and largely crystalline hafnia", "design": {"dopant": "Eu", "codopant": "Pm", "share": 75}, "added_cations_1e14_per_cm2": {"Eu": 1.81, "Pm": 5.44}, "method": "Learned potentials made this structure. NEP89 quenched the two films, and PET-MAD relaxed them, and then, with every mass set to 25 u, melted the middle of the stack at 5000 K, held it at 3200 K for 4.5 ps, cooled it to 1400 K in 9 ps and then to 100 K, and relaxed it. r²SCAN in VASP at 420 eV (PAW, Γ point, dipole correction) then relaxed it for up to 12 steps, towards 0.12 eV/Å. Atoms tagged 0 stayed where the potentials put them, and those tagged 2 moved as one body. A threshold shift is the vacuum step of a blank, which is the same stack with a layer of HfO₂, less this stack's. The learned potential is poor for open 4f shells, so it melted Y in place of Eu, and only the DFT relaxation tells the two apart. There Eu is trivalent, with its 4f electrons held in the core, so their levels are left out of the gap. The learned potential is poor for open 4f shells, so it melted La in place of Pm, and only the DFT relaxation tells the two apart. There Pm is trivalent, with its 4f electrons held in the core, so their levels are left out of the gap. Our DFT code has no PAW file of Eu, Gd or Yb with 4f in the core, so VASP calculated these cells. The undoped ones are our DFT code's.", "check_against_measurements": "This method missed its check: for six elements, differences between mean shifts were 0.32 V off, where 0.25 was allowed and predicting no change gives 0.44. That supports a large change's direction, and not its size. The other quantities are unchecked. No measured shift was compared for Eu. No measured shift was compared for Pm.", "limits": "There is no silicon channel, gate metal or fixed charge, and the layer was put at the interface by hand. The potentials have no explicit long-range electrostatics. PET-MAD's energies favour large dipoles more than r²SCAN's do, so it probably exaggerates differences between layers. The slab's free faces can set its gap. The melt's height is fixed by an assumed volume for each oxide, which the added thickness mostly repeats.", "note": "This is one small glass. Its step scatters from glass to glass by 0.6 to 1.2 V, depending on the layer, so only the mean of many is a prediction. A state's shares are of its weight inside VASP's PAW spheres, and another division would give other shares.", "caution": "Some of these results are doubtful; see the notes after them.", "zero_of_the_shifts": "The blank only adds HfO₂ to HfO₂, which should shift nothing, yet its vacuum step lies 0.26 ± 0.05 V from that of the stack with no layer, for an unknown cause. So the zero of these shifts is unsure by about that much, and those from the blank were mostly more negative than the measured ones.", "threshold_shift_of_all_cells_V": {"mean": -0.5, "standard_error": 0.063, "cells": 128, "mean_from_the_stack_with_no_layer": -0.236}, "r2SCAN": {"vacuum_step_hafnia_less_silica_eV": -0.649, "slab_gap_eV": 4.051, "highest_filled_state_shares": {"O": 0.9, "Si": 0.0, "Hf": 0.05, "Pm": 0.03, "Eu": 0.02}, "lowest_empty_state_shares": {"O": 0.3, "Si": 0.04, "Hf": 0.15, "Pm": 0.46, "Eu": 0.05}, "threshold_shift_V": -1.208, "largest_force_left_eV_per_angstrom": 0.403, "dopants": {"Eu": {"effective_coordination_number": 5.21, "oxygen_bond_angstrom": 2.264, "share_of_its_oxygens_on_Si": 0.09, "share_of_its_oxygens_on_Hf": 0.82}, "Pm": {"effective_coordination_number": 5.16, "oxygen_bond_angstrom": 2.343, "share_of_its_oxygens_on_Si": 0.29, "share_of_its_oxygens_on_Hf": 0.71}}, "Si_O_Si_bridges": 43, "oxygens_on_one_Si": 10, "O_O_bonds": 0}, "structure_from_the_learned_potentials": {"cell_angstrom": [10.5, 10.5, 30.0], "elements": "O O Si O Si O O O O O Si Si O O O O O O O Si O O Si O O O O O Si O O O O Si O Si O Si O O Si O O O Si O O O Si O Si Si Si Si Si O O O O O O O O O Si Si Si Si O Si O Si Hf O O O Hf Hf O O O O O O Hf Hf O O O O O O O O O O O O O O O Hf Hf O O Hf Hf O O Hf Hf O O O Hf O O Hf Hf Hf O Hf O O O O O Hf O O Hf Hf O Hf O O O O Hf Hf O O Hf Hf O O Pm O O O O Eu O O Pm O Pm Pm O Pm Eu O Pm O", "tags": "00010011011110000011101100110101000001010110010010111111110011111000000011221221212122212111122122222211211112222122112211212112221121111212111211111111111111111111", "positions_angstrom": [[3.497, 2.172, 6.595], [4.709, 10.22, 8.922], [0.591, 2.062, 8.956], [7.407, 2.55, 9.731], [2.102, 1.363, 6.605], [1.678, 7.81, 5.497], [0.726, 2.21, 10.526], [2.751, 3.909, 10.952], [9.574, 1.588, 8.613], [8.618, 0.47, 10.845], [6.038, 3.383, 9.52], [0.155, 5.779, 12.165], [5.422, 3.768, 10.966], [1.025, 2.388, 5.939], [9.637, 4.157, 6.688], [4.038, 8.484, 6.149], [7.383, 0.137, 8.564], [5.687, 0.768, 6.755], [4.71, 8.577, 10.866], [4.123, 4.589, 11.564], [1.228, 6.451, 13.121], [10.448, 8.305, 9.23], [4.491, 10.174, 10.562], [10.455, 6.087, 10.576], [1.365, 6.654, 7.877], [8.922, 6.267, 8.308], [8.192, 7.369, 10.587], [2.324, 7.76, 10.146], [2.509, 8.99, 6.255], [9.034, 8.84, 12.533], [2.26, 10.498, 5.729], [5.46, 0.585, 11.43], [4.19, 7.248, 8.525], [8.236, 1.189, 9.432], [9.948, 6.637, 5.962], [6.011, 10.142, 7.896], [7.526, 5.428, 6.268], [3.909, 7.396, 10.116], [5.747, 3.474, 6.669], [10.341, 1.854, 14.974], [4.978, 2.168, 7.209], [9.132, 6.212, 12.782], [1.967, 1.991, 12.613], [4.911, 2.234, 8.852], [9.001, 5.64, 6.816], [6.877, 7.519, 13.118], [5.216, 6.1, 6.629], [1.629, 1.094, 8.153], [1.961, 0.287, 12.308], [0.963, 3.523, 8.316], [6.242, 8.215, 14.512], [9.486, 7.011, 9.625], [8.85, 1.251, 14.99], [1.476, 3.17, 11.566], [8.215, 7.488, 12.212], [4.223, 6.058, 10.916], [4.091, 4.557, 13.142], [2.32, 10.356, 13.812], [6.573, 4.87, 8.722], [2.074, 9.091, 7.807], [7.477, 8.156, 15.629], [3.276, 10.266, 18.805], [0.412, 10.46, 12.009], [7.649, 2.336, 15.149], [9.312, 10.394, 12.178], [6.244, 4.941, 7.115], [4.938, 7.596, 7.157], [1.471, 7.997, 8.803], [6.199, 8.6, 7.429], [1.042, 6.544, 6.278], [1.518, 5.007, 5.994], [0.704, 3.779, 6.714], [10.091, 9.048, 20.408], [8.676, 0.117, 16.132], [6.546, 6.511, 22.688], [10.046, 3.988, 22.498], [6.476, 3.807, 20.457], [8.295, 5.396, 22.98], [8.291, 9.275, 24.434], [9.611, 10.169, 18.749], [6.545, 3.987, 22.496], [3.331, 2.508, 18.523], [3.045, 6.511, 22.69], [2.163, 0.888, 16.458], [4.795, 5.397, 22.98], [1.294, 0.148, 22.966], [8.298, 6.836, 24.5], [6.656, 2.346, 18.804], [10.044, 1.268, 22.68], [8.292, 10.345, 20.916], [8.279, 5.194, 20.79], [6.812, 10.245, 18.772], [6.723, 4.955, 18.784], [4.792, 9.276, 24.438], [4.795, 6.836, 24.503], [1.313, 5.119, 20.922], [6.542, 9.239, 22.485], [4.793, 4.022, 24.449], [10.045, 6.514, 22.678], [4.793, 1.58, 24.495], [10.045, 9.242, 22.483], [6.546, 7.986, 24.071], [8.105, 9.12, 17.373], [4.718, 7.926, 20.098], [3.045, 9.237, 22.484], [8.339, 6.222, 18.898], [10.123, 3.882, 20.365], [3.147, 7.717, 17.278], [8.29, 2.657, 20.831], [1.294, 5.396, 22.979], [10.045, 7.984, 24.065], [1.296, 4.022, 24.451], [1.294, 1.58, 24.497], [2.926, 5.162, 18.69], [3.045, 7.985, 24.071], [3.044, 1.263, 22.679], [2.321, 3.581, 15.545], [4.858, 1.146, 19.133], [10.045, 2.73, 24.078], [6.544, 2.729, 24.076], [1.032, 6.226, 16.017], [1.814, 1.806, 14.759], [8.293, 4.022, 24.453], [10.104, 5.274, 18.881], [3.043, 3.987, 22.495], [4.819, 5.116, 20.813], [1.309, 2.717, 20.258], [4.793, 0.147, 22.964], [1.29, 6.835, 24.5], [6.544, 1.264, 22.682], [8.281, 1.266, 19.437], [3.009, 3.941, 20.306], [8.294, 1.58, 24.499], [3.036, 9.06, 20.353], [9.476, 7.696, 17.621], [5.15, 4.242, 16.514], [1.254, 10.363, 20.815], [1.293, 9.275, 24.437], [3.904, 2.738, 16.568], [8.294, 0.15, 22.965], [4.94, 10.359, 20.798], [6.843, 7.747, 18.402], [6.538, 8.882, 20.314], [3.044, 2.729, 24.074], [8.446, 7.838, 20.308], [8.282, 5.381, 16.785], [4.83, 6.367, 18.189], [4.769, 2.609, 20.546], [5.793, 9.779, 14.382], [4.026, 1.758, 14.732], [2.926, 0.004, 11.052], [7.186, 3.595, 16.952], [4.912, 7.449, 15.035], [0.405, 4.148, 12.273], [5.864, 1.416, 13.48], [9.651, 2.488, 18.644], [2.942, 5.87, 14.716], [3.8, 9.692, 16.097], [5.003, 1.072, 17.067], [1.186, 1.172, 18.589], [1.328, 6.538, 18.154], [1.302, 8.033, 19.833], [9.484, 6.556, 15.38], [8.615, 0.698, 13.423]]}, "structure_after_r2SCAN": {"cell_angstrom": [10.5, 10.5, 30.0], "elements": "O O Si O Si O O O O O Si Si O O O O O O O Si O O Si O O O O O Si O O O O Si O Si O Si O O Si O O O Si O O O Si O Si Si Si Si Si O O O O O O O O O Si Si Si Si O Si O Si Hf O O O Hf Hf O O O O O O Hf Hf O O O O O O O O O O O O O O O Hf Hf O O Hf Hf O O Hf Hf O O O Hf O O Hf Hf Hf O Hf O O O O O Hf O O Hf Hf O Hf O O O O Hf Hf O O Hf Hf O O Pm O O O O Eu O O Pm O Pm Pm O Pm Eu O Pm O", "tags": "00010011011110000011101100110101000001010110010010111111110011111000000011221221212122212111122122222211211112222122112211212112221121111212111211111111111111111111", "positions_angstrom": [[3.497, 2.172, 6.595], [4.709, 10.22, 8.922], [0.591, 2.062, 8.956], [7.412, 2.545, 9.749], [2.102, 1.363, 6.605], [1.678, 7.81, 5.497], [0.73, 2.22, 10.518], [2.749, 3.986, 10.804], [9.574, 1.588, 8.613], [8.73, 0.439, 10.792], [6.046, 3.378, 9.516], [0.209, 5.797, 12.193], [5.421, 3.758, 10.951], [1.025, 2.388, 5.939], [9.637, 4.157, 6.688], [4.038, 8.484, 6.149], [7.383, 0.137, 8.564], [5.687, 0.768, 6.755], [4.77, 8.59, 10.869], [4.119, 4.62, 11.457], [1.282, 6.452, 13.183], [10.448, 8.305, 9.23], [4.608, 10.199, 10.577], [10.489, 6.115, 10.598], [1.365, 6.654, 7.877], [8.922, 6.267, 8.308], [8.206, 7.339, 10.622], [2.342, 7.796, 10.146], [2.509, 8.99, 6.255], [9.207, 8.845, 12.45], [2.26, 10.498, 5.729], [5.64, 0.568, 11.417], [4.19, 7.248, 8.525], [8.236, 1.189, 9.432], [9.948, 6.637, 5.962], [6.011, 10.142, 7.896], [7.526, 5.428, 6.268], [3.932, 7.446, 10.106], [5.747, 3.474, 6.669], [10.693, 2.227, 14.624], [4.978, 2.168, 7.209], [9.226, 6.281, 12.856], [2.126, 2.085, 12.498], [4.911, 2.234, 8.852], [9.001, 5.64, 6.816], [6.976, 7.659, 13.165], [5.216, 6.1, 6.629], [1.629, 1.094, 8.153], [2.126, 0.377, 12.309], [0.963, 3.523, 8.316], [6.664, 8.433, 14.626], [9.491, 7.007, 9.641], [9.196, 1.646, 14.691], [1.517, 3.224, 11.483], [8.301, 7.521, 12.242], [4.279, 6.082, 10.834], [4.033, 4.671, 13.028], [2.53, 10.55, 13.826], [6.573, 4.87, 8.722], [2.074, 9.091, 7.807], [8.126, 8.599, 15.364], [4.028, 10.854, 18.472], [0.603, 10.455, 11.971], [7.971, 2.711, 14.632], [9.503, 10.393, 12.092], [6.244, 4.941, 7.115], [4.938, 7.596, 7.157], [1.471, 7.997, 8.803], [6.199, 8.6, 7.429], [1.042, 6.544, 6.278], [1.518, 5.007, 5.994], [0.704, 3.779, 6.714], [10.78, 9.538, 20.014], [9.01, 0.74, 16.009], [7.296, 7.007, 22.238], [10.796, 4.484, 22.048], [7.225, 4.31, 20.015], [9.046, 5.892, 22.53], [9.041, 9.771, 23.984], [10.351, 10.648, 18.333], [7.296, 4.482, 22.046], [4.026, 2.944, 18.236], [3.795, 7.006, 22.239], [2.619, 1.225, 16.31], [5.545, 5.892, 22.53], [2.044, 0.644, 22.516], [9.048, 7.332, 24.05], [7.398, 2.856, 18.312], [10.794, 1.763, 22.23], [9.05, 10.881, 20.48], [8.959, 5.688, 20.351], [7.494, 10.73, 18.421], [7.363, 5.47, 18.323], [5.543, 9.772, 23.988], [5.545, 7.331, 24.053], [2.077, 5.659, 20.404], [7.292, 9.735, 22.034], [5.543, 4.518, 23.999], [10.795, 7.009, 22.228], [5.543, 2.076, 24.044], [10.796, 9.738, 22.032], [7.296, 8.481, 23.62], [8.76, 9.58, 17.102], [5.54, 8.355, 19.874], [3.795, 9.732, 22.034], [9.007, 6.681, 18.466], [10.828, 4.299, 19.956], [3.801, 8.437, 17.823], [8.997, 3.149, 20.36], [2.044, 5.892, 22.529], [10.796, 8.48, 23.615], [2.046, 4.518, 24.001], [2.045, 2.075, 24.047], [3.742, 5.543, 18.251], [3.795, 8.481, 23.621], [3.794, 1.759, 22.228], [2.703, 3.892, 15.448], [5.646, 1.622, 18.773], [10.795, 3.225, 23.628], [7.295, 3.224, 23.626], [1.898, 6.946, 15.889], [2.187, 2.107, 14.632], [9.044, 4.518, 24.002], [10.707, 5.635, 18.465], [3.793, 4.482, 22.045], [5.56, 5.593, 20.379], [2.07, 3.233, 20.006], [5.543, 0.643, 22.514], [2.04, 7.331, 24.05], [7.294, 1.759, 22.232], [9.019, 1.752, 18.962], [3.791, 4.381, 19.907], [9.044, 2.076, 24.048], [3.77, 9.412, 19.812], [10.144, 8.151, 17.291], [5.533, 4.685, 16.001], [1.995, 10.842, 20.37], [2.043, 9.77, 23.986], [4.412, 3.106, 16.258], [9.045, 0.646, 22.515], [5.71, 10.842, 20.378], [7.506, 8.218, 18.03], [7.261, 9.366, 19.978], [3.795, 3.225, 23.624], [9.151, 8.339, 19.875], [9.012, 5.837, 16.352], [5.522, 6.92, 17.974], [5.568, 3.082, 20.156], [6.016, 9.923, 14.44], [4.34, 2.07, 14.432], [3.07, 0.066, 11.052], [7.675, 4.163, 16.395], [5.491, 7.638, 15.471], [0.455, 4.174, 12.226], [6.191, 1.429, 13.412], [10.516, 2.904, 18.355], [3.508, 6.0, 14.737], [4.233, 10.108, 16.189], [5.596, 1.499, 16.67], [1.944, 1.632, 18.481], [2.014, 6.882, 18.155], [1.933, 8.45, 19.717], [10.309, 7.111, 15.151], [8.875, 0.746, 13.331]]}, "notes_on_the_results": {"known_limit": "Where our DFT code holds a lanthanide's 4f shell in the core, it uses pslibrary's PAW files with an added f projector. That projector was set by agreement with VASP, so a repeat in VASP isn't wholly independent. "}, "run_times": ["melt and quench of 2 cells with the learned potential PET-MAD, 64 runs (164 atoms): 1,916 to 7,999 s each on 4 vCPUs (AMD EPYC, Intel Xeon).", "r²SCAN relaxation in VASP, 128 runs (164 atoms): 861 to 7,116 s each on 16 vCPUs (AMD EPYC, Intel Xeon).", "HSE06 single point in VASP, 4 runs (164 atoms): 1,146 to 2,007 s each on 16 vCPUs (AMD EPYC)."]}